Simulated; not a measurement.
{"formula": "Sr2SnGe3", "space_group": "Pnma", "property": "orbital make-up of the electronic states", "method": {"name": "r²SCAN, with Löwdin's projections of the states", "program": "our DFT code", "known_error": "In our tests on 61 crystals, our DFT code and VASP agreed within 0.05 eV on a centre and 1 point on a share nine times in ten, but another choice of orbitals often changes a share by 10 to 60% of itself, and typically moves a centre by 0.1 eV, or by 0.3 for an early metal's d and 0.7 for a metal's p."}, "notes": ["Our DFT code projects the states on free atoms' orbitals, made orthogonal by Löwdin's method, and our own script averages over energy, so counts and shares are approximate.", "A shell's centre is the mean energy of the middle 80% of its filled states, over all its element's atoms, and its marks are the means around their 10% and 90% points. Its count includes its share of the bonds, so a formally empty shell has one too.", "Energies are from the Fermi level, and states are counted down to −17 eV. A shell may have gaps between its marks, so its centre is a mean and needn't be a level. Weight in a distant band can pull a mark far out, and the centre too.", "Densities of states are of both spins, and are converged to about 5%, except beside narrow peaks and in dips. Those at the Fermi level are averaged over about 0.1 eV, so beside a steep edge they take in its tail.", "The rest of the states lies in shells that aren't named, such as most elements' outer s, or in no orbital, as between the atoms. Most metals' empty p shells aren't projected on, so their neighbours' counts and shares take in part of that weight.", "The empty d shell of Sr is projected on for the shares, and not for the counts.", "The d shell of Sr is wide enough to take in part of the neighbours' states, so its weight at the Fermi level can be too high.", "These states are calculated without spin–orbit coupling, which would split Sn 5p."], "structure": {"cell": {"a": 7.184, "b": 4.74, "c": 19.232}, "sites": [["Sr", "4c", 0.1634, 0.25, 0.084], ["Sr", "4c", 0.1904, 0.25, 0.2964], ["Sn", "4c", 0.4565, 0.25, 0.9338], ["Ge", "4c", 0.1336, 0.25, 0.6935], ["Ge", "4c", 0.2305, 0.25, 0.4653], ["Ge", "4c", 0.486, 0.25, 0.6876]], "relaxed_in": "r²SCAN", "starting_structure": "a calculated one from the Alexandria database"}, "values": {"filled_shells": {"Sn 5s": {"electrons_per_atom": 1.4, "centre_eV": -7.84, "lower_mark_eV": -11.1, "upper_mark_eV": -3.3}, "Sn 5p": {"electrons_per_atom": 2.6, "centre_eV": -3.83, "lower_mark_eV": -9.2, "upper_mark_eV": -1.4}, "Ge 4s": {"electrons_per_atom": 1.6, "centre_eV": -8.54, "lower_mark_eV": -10.9, "upper_mark_eV": -4.0}, "Ge 4p": {"electrons_per_atom": 3.3, "centre_eV": -2.67, "lower_mark_eV": -6.8, "upper_mark_eV": -0.9}}, "states_at_the_fermi_level_per_eV_per_atom": 0.26, "mean_states_per_eV_per_atom_in_ranges_from_the_fermi_level": {"−1.5 to 0 eV": 0.33, "−0.3 to 0 eV": 0.26, "0 to 0.3 eV": 0.33, "0 to 1.5 eV": 0.47}, "shares_at_the_fermi_level_percent": {"Ge 4p": 43, "Sr 4d": 35, "Sn 5p": 8, "Ge 4s": 5, "Sn 5s": 4, "the rest": 4}, "states_at_the_fermi_level_per_eV_per_atom_of_its_element": {"Sr 4d": 0.27, "Sn 5s": 0.069, "Sn 5p": 0.13, "Ge 4s": 0.024, "Ge 4p": 0.22}}, "ground_state": {"method": "r²SCAN", "program": "our DFT code", "energy_above_hull_meV_per_atom": 65, "magnetic_order": "none"}, "notes_on_the_results": {"notes": ["Within 1.5 eV of the Fermi level the density of states, per eV and atom and averaged over about 0.1 eV, is highest (0.60) at the lower end of that range. Within 1.5 eV of the Fermi level it is lowest (0.23) at −0.65 eV."]}, "run_times": {"this_property": ["Our DFT code, r²SCAN single point with density of states, 2 runs (24 atoms, 120 k-points, 504-point k-mesh for the density of states): 4.1 min each on 16 vCPUs (Intel Xeon).", "Of these, the runs added for the analysis of the shells (methods run: r²SCAN) used 66 vCPU-minutes.", "Of these, the runs added for the analysis of the Fermi level (methods run: r²SCAN) used 65 vCPU-minutes.", "A calculation may also rest on runs that weren't added for it."]}}